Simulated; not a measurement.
{"material": "amorphous La₈₀Si₂₀ oxynitride with 32% N", "family": "amorphous high-κ oxides", "design": {"base": "La", "second": "Si", "second_percent": 20, "third": null, "third_percent": 0, "fourth": null, "fourth_percent": 0, "nitrogen": 32}, "nominal_atomic_percent": {"La": 33.62, "N": 18.55, "O": 39.42, "Si": 8.41}, "method": "One cell of this glass, which learned potentials quenched from the melt and DFT then relaxed. One cell's values scatter about the glass's. Springs kept the hot anions from pairing. So fast a quench leaves more disorder than a real glass has, and the composition may really crystallise or unmix. VASP then calculated the cells in r²SCAN+rVV10 at one k-point, without spin. A cell counts as relaxed if no force is over 0.15 eV/Å. A learned potential proposes how the ions follow a strain or a field, and directions in which it slides are pinned. That can leave one cell's modulus a fifth too high. The moduli are Voigt's averages, an upper bound. Neighbours are counted within 1.32 times the cation's usual distance to its three nearest anions, and their means are over the cations. The mean bond length averages each kind of bond's median. The formation energy is from the elements' crystals and molecules, whose runs had their own cutoff and k-meshes, with no correction. The electrons' responses are plain r²SCAN's. The spectrum is of independent electrons on a finer mesh, with the empty bands raised by HSE06's shift. Tauc's line is fitted where α is 30,000 to 200,000 per cm, and no gap is given where it ends well below the cells' lowest transitions. The index is at 633 nm, from ε∞ in a finite field, with that spectrum's dispersion.", "check_against_measurements": {"summary": "Against measurements on dense films and bulk glasses of oxides and oxynitrides, this method's mean error, and its root-mean-square error in a change, were: density 1% low and 5% (45 cases); Young's modulus 18% low and 21% (29 cases); index 1% high and 3% (34 cases); dielectric constant κ 3% low and 37% (76 cases); Tauc gap 13% low and 23% (31 cases, and 1 with no value). Over amorphous materials of all sorts, they were 1% high and 2% for 50 bond lengths, and 1% high and 13% for 53 coordination numbers. No formation energy or thermal conductivity was compared.", "properties": {"density": {"bar": "met", "least_change_taken_as_resolved": "12%"}, "Young's modulus": {"bar": "missed, with an error in a change of 21% (23% among films), against a bar of 11% and 64% for predicting no change", "least_change_taken_as_resolved": "26%"}, "refractive index": {"bar": "missed, with an error in a change of 4.1% among films, against a bar of 3.5% and 19% for predicting no change", "least_change_taken_as_resolved": "7%"}, "dielectric constant κ": {"bar": "missed, with an error in a change of 37% (45% among films), against a bar of 15% and 90% for predicting no change", "least_change_taken_as_resolved": "57%"}, "Tauc gap": {"bar": "missed, with an error in a change of 23%, against a bar of 9% and 39% for predicting no change", "least_change_taken_as_resolved": "26%"}, "mean bond length": {"bar": "missed, with an error in a change of 2.7% among films, against a bar of 2% and 22% for predicting no change", "least_change_taken_as_resolved": "4%"}, "mean coordination number": {"bar": "missed, with an error in a change of 13% (15% among films), against a bar of 10% and 69% for predicting no change", "least_change_taken_as_resolved": "17%"}}}, "known_limit": "In the comparison with measurements, five of nine films with much La or Zr had a calculated κ of 1.6 to 1.8 times the measured one, though two of LaLuO₃ had a third too little. So a rise in κ that comes from adding either may not be real.", "atoms_in_the_cell": {"La": 33, "N": 19, "O": 39, "Si": 9}, "density_g_per_cm3": 5.877, "youngs_modulus_gpa": 82.463, "mean_coordination": 5.976, "mean_bond_length_angstrom": 2.413, "formation_energy_ev_per_atom": -2.84, "static_dielectric_constant": 27.462, "refractive_index": 2.228, "tauc_gap_ev": 3.172, "bulk_modulus_gpa": 90.556, "shear_modulus_gpa": 30.582, "electronic_dielectric_constant": 4.708, "hse06_gap_between_levels_at_gamma_ev": 3.35, "failures": [], "structure_from_the_learned_potential": {"cubic_cell_side_angstrom": 11.756, "positions_angstrom": {"La": [[5.542, 3.625, 5.393], [1.666, 0.277, 0.861], [11.454, 9.645, 8.946], [5.389, 1.126, 10.403], [1.843, 0.778, 9.037], [6.912, 9.578, 0.176], [10.396, 1.005, 2.87], [5.194, 6.299, 1.174], [5.408, 7.679, 5.079], [8.64, 6.374, 6.55], [2.388, 1.266, 4.446], [3.193, 9.586, 10.791], [8.343, 7.397, 2.868], [7.224, 9.523, 8.19], [6.92, 0.207, 4.49], [1.437, 9.148, 3.601], [4.433, 11.175, 6.563], [10.087, 9.545, 5.576], [11.751, 3.746, 0.868], [1.307, 6.724, 6.894], [4.563, 2.035, 2.175], [2.638, 5.236, 3.051], [10.831, 4.101, 8.998], [7.743, 3.859, 11.129], [2.957, 4.938, 10.149], [11.384, 3.919, 5.323], [9.133, 6.862, 10.758], [1.145, 7.146, 0.132], [4.508, 9.868, 2.683], [5.99, 6.202, 8.943], [8.014, 1.622, 7.58], [8.211, 3.99, 3.294], [10.679, 10.082, 0.551]], "N": [[11.184, 1.375, 0.56], [8.184, 5.303, 8.993], [2.321, 10.797, 5.185], [5.386, 9.986, 4.89], [2.892, 5.68, 0.698], [2.379, 10.139, 7.93], [3.978, 4.375, 7.457], [10.139, 11.326, 10.2], [6.148, 11.462, 2.031], [0.527, 8.841, 6.173], [7.136, 11.215, 9.984], [8.536, 11.607, 0.603], [3.43, 0.133, 10.896], [5.83, 2.196, 8.178], [2.465, 7.549, 9.187], [3.075, 1.949, 7.071], [8.962, 1.838, 10.269], [4.934, 1.569, 4.419], [0.143, 11.5, 7.062]], "O": [[11.756, 10.911, 2.595], [0.039, 1.566, 4.921], [10.491, 2.242, 7.018], [10.514, 3.31, 3.017], [9.469, 8.768, 7.699], [3.149, 0.042, 2.547], [10.939, 8.087, 3.437], [4.829, 4.322, 3.058], [1.763, 9.173, 1.144], [8.885, 8.494, 0.85], [8.05, 1.568, 2.694], [7.161, 5.471, 4.795], [6.986, 11.463, 6.844], [2.061, 2.639, 2.141], [3.548, 2.665, 9.62], [7.181, 7.963, 10.146], [9.914, 4.593, 11.353], [7.653, 5.384, 1.447], [9.939, 5.728, 4.066], [7.629, 2.622, 5.422], [11.016, 8.177, 10.741], [3.345, 7.494, 3.477], [5.502, 5.051, 10.91], [3.452, 7.837, 6.643], [0.717, 6.121, 4.551], [0.945, 10.679, 10.648], [6.584, 1.988, 0.61], [10.818, 5.505, 7.018], [11.743, 2.02, 9.794], [2.221, 3.825, 5.209], [0.081, 5.993, 2.06], [4.789, 8.675, 0.445], [0.707, 4.993, 10.54], [4.745, 9.214, 8.582], [9.669, 0.205, 5.458], [6.63, 7.403, 7.126], [1.22, 4.104, 7.589], [6.209, 7.936, 2.693], [8.35, 8.256, 4.994]], "Si": [[11.275, 6.501, 3.51], [4.275, 2.764, 8.116], [1.367, 10.326, 6.51], [8.543, 0.142, 10.624], [10.988, 0.889, 6.208], [10.608, 1.237, 10.701], [3.284, 8.613, 8.08], [7.349, 0.728, 1.437], [2.547, 3.594, 6.801]]}}, "structure_relaxed_by_dft": {"cubic_cell_side_angstrom": 11.74, "positions_angstrom": {"La": [[5.499, 3.64, 5.359], [1.658, 0.316, 0.852], [11.43, 9.603, 8.93], [5.403, 1.122, 10.384], [1.856, 0.764, 9.012], [6.907, 9.544, 0.213], [10.378, 1.007, 2.88], [5.221, 6.283, 1.164], [5.425, 7.675, 5.054], [8.652, 6.407, 6.55], [2.377, 1.258, 4.421], [3.143, 9.554, 10.798], [8.353, 7.377, 2.888], [7.195, 9.499, 8.196], [6.897, 0.205, 4.493], [1.452, 9.119, 3.625], [4.412, 11.159, 6.562], [10.067, 9.573, 5.581], [0.006, 3.715, 0.863], [1.297, 6.701, 6.933], [4.575, 2.025, 2.14], [2.629, 5.213, 3.024], [10.787, 4.077, 8.983], [7.738, 3.84, 11.126], [2.968, 4.921, 10.125], [11.385, 3.925, 5.324], [9.128, 6.846, 10.767], [1.133, 7.089, 0.125], [4.493, 9.858, 2.644], [6.006, 6.125, 8.903], [7.999, 1.643, 7.569], [8.18, 3.981, 3.304], [10.72, 10.033, 0.589]], "N": [[11.163, 1.356, 0.579], [8.2, 5.26, 8.947], [2.276, 10.791, 5.176], [5.359, 9.973, 4.879], [2.904, 5.659, 0.663], [2.368, 10.154, 7.919], [3.938, 4.375, 7.442], [10.129, 11.291, 10.204], [6.116, 11.473, 2.02], [0.499, 8.832, 6.214], [7.122, 11.183, 10.008], [8.543, 11.577, 0.634], [3.461, 0.126, 10.899], [5.824, 2.235, 8.179], [2.454, 7.566, 9.164], [3.083, 1.932, 7.032], [8.971, 1.822, 10.245], [4.944, 1.59, 4.383], [0.114, 11.49, 7.059]], "O": [[11.724, 10.887, 2.658], [0.042, 1.583, 4.932], [10.446, 2.258, 7.021], [10.502, 3.315, 3.011], [9.437, 8.746, 7.714], [3.133, 0.049, 2.526], [10.923, 8.085, 3.437], [4.83, 4.306, 3.017], [1.705, 9.139, 1.167], [8.91, 8.474, 0.858], [8.036, 1.56, 2.717], [7.137, 5.522, 4.752], [6.985, 11.453, 6.849], [2.014, 2.653, 2.102], [3.512, 2.647, 9.591], [7.149, 7.898, 10.176], [9.905, 4.582, 11.345], [7.633, 5.377, 1.444], [9.942, 5.722, 4.097], [7.595, 2.649, 5.422], [11.017, 8.143, 10.72], [3.391, 7.44, 3.453], [5.515, 4.989, 10.891], [3.452, 7.846, 6.622], [0.755, 6.139, 4.553], [0.937, 10.673, 10.642], [6.619, 1.995, 0.609], [10.805, 5.531, 7.03], [0.031, 2.005, 9.827], [2.25, 3.795, 5.148], [0.087, 5.978, 2.069], [4.759, 8.665, 0.435], [0.709, 5.004, 10.456], [4.73, 9.253, 8.55], [9.636, 0.227, 5.444], [6.611, 7.398, 7.127], [1.174, 4.056, 7.488], [6.244, 7.986, 2.618], [8.316, 8.311, 4.977]], "Si": [[11.275, 6.497, 3.524], [4.258, 2.768, 8.095], [1.341, 10.324, 6.511], [8.538, 0.126, 10.629], [10.96, 0.903, 6.209], [10.602, 1.212, 10.691], [3.27, 8.626, 8.058], [7.354, 0.721, 1.444], [2.542, 3.571, 6.755]]}}, "run_times": ["melt and quench on the learned potential PET-MAD-S 1.6 (with VASP's single points, to correct its pressure), 6 runs (100 to 102 atoms): 7,556 to 8,958 s each on 4 vCPUs (AMD EPYC).", "r²SCAN+rVV10 relaxation in VASP, 6 runs (100 to 102 atoms): 513 to 2,662 s each on 16 vCPUs (AMD EPYC, Intel Xeon).", "r²SCAN response to a field in VASP, 4 runs (100 to 102 atoms): 2,534 to 4,702 s each on 16 vCPUs (AMD EPYC, Intel Xeon).", "r²SCAN+rVV10 force constants in VASP, 4 runs (100 to 102 atoms): 1,033 to 2,000 s each on 16 vCPUs (Intel Xeon).", "r²SCAN+rVV10 elastic constants in VASP, 6 runs (100 to 102 atoms): 1,770 to 2,885 s each on 16 vCPUs (AMD EPYC, Intel Xeon).", "HSE06 levels in VASP, 4 runs (100 to 102 atoms): 316 to 801 s each on 16 vCPUs (AMD EPYC, Intel Xeon).", "r²SCAN optical spectrum in VASP, 4 runs (100 to 102 atoms): 1,614 to 2,382 s each on 16 vCPUs (AMD EPYC)."]}